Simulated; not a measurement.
{"formula": "NiTe2", "space_group": "Pa-3", "property": "relaxed structure and formation energy", "method": {"name": "r²SCAN", "program": "dft", "known_error": "On magnetic metals in our tests, it missed measured formation enthalpies by 0.08 eV per atom and volumes by 2% on average. Its competing phases and elements may have used any of our builds. Put on one zero, their energies agreed within 0.13 meV per atom in nine of ten, but about one magnetic run in fifty ended in another state."}, "notes": ["A learned potential took the relaxation's first steps, and DFT finished it. No distortion of lower symmetry was looked for, except any that an order of spins or orbitals brings, so the crystal may be unstable against one.", "The values with spin–orbit coupling rest on a further run, with no atom moved and the spins started along c. All the others leave it out.", "The hull is built from a list of measured and predicted phases of these elements, in the same method. Most of those were relaxed by a learned potential and then loosely by DFT, which in a few left the potential's cell as it was.", "In our tests the cohesive energies of 22 transition metals missed by 0.4 eV per atom on average, and a compound carries its elements' errors in proportion.", "The states at the Fermi level are averaged over about 0.1 eV.", "The formation energy is relative to ferromagnetic fcc Ni and trigonal Te.", "A real form can lie above another if it is made at high pressure or temperature. DFT can also misrank two forms, as r²SCAN puts rutile above anatase, and hcp Co above bcc."], "caution": "Some of these results are doubtful; see the notes after them.", "structure": {"cell": {"a": 6.47}, "sites": [["Ni", "4a", 0, 0, 0], ["Te", "8c", 0.3726, 0.3726, 0.3726]], "relaxed_in": "r²SCAN", "before_relaxation": {"source": "a calculated one from the Materials Project", "space_group": "Pa-3", "cell": {"a": 6.384}, "sites": [["Ni", "4a", 0, 0, 0], ["Te", "8c", 0.3652, 0.3652, 0.3652]]}}, "values": {"formation_energy_eV_per_atom": -0.162, "energy_above_hull_meV_per_atom": 63, "cohesive_energy_eV_per_atom": 3.23, "band_gap_eV": 0.0, "states_at_fermi_level_per_eV_per_atom": 0.16, "unenhanced_sommerfeld_coefficient_mJ_per_K2_per_mol_of_atoms": 0.38, "density_g_per_cm3": 7.7, "volume_Å3_per_atom": 22.57, "magnetic_order": "antiferromagnetic", "kind_of_order_is_decided_in_this_method": true, "net_moment_μB_per_formula_unit": 0.0, "formation_energy_with_spin_orbit_eV_per_atom": -0.156, "band_gap_with_spin_orbit_eV": 0.0, "states_at_fermi_level_with_spin_orbit_per_eV_per_atom": 0.17, "dimensions_of_bonding": 3, "is_polar": false, "nearest_neighbours_Å": {"Ni–Te": 2.68}, "neighbours": {"Ni": "6 Te at 2.68 Å [NiTe₆ octahedron, angles 85 to 95°]", "Te": "3 Ni at 2.68 Å and 1 Te at 2.85 Å"}, "lowest_mixture_of_other_formulas": [{"formula": "Ni23Te42", "space_group": "P-1", "share_of_atoms": 0.942, "formation_energy_eV_per_atom": -0.218, "structure_is_from": "the Materials Project"}, {"formula": "Te", "share_of_atoms": 0.058}], "energy_above_that_mixture_meV_per_atom": 43}, "measured": ["Measured on NiTe2 (P-3m1): Sommerfeld coefficient 1.53 mJ/(K² mol of atoms) (from the low-temperature heat capacity, on a single crystal).", "Measured on NiTe2 (P-3m1): Sommerfeld coefficient 1.9 mJ/(K² mol of atoms) (at low temperatures, from the heat capacity, on a single crystal).", "Measured on NiTe2 (P-3m1): band gap 0 eV (a metal, no gap).", "Measured on NiTe2 (melonite, P-3m1): density 7.73 g/cm³ (natural mineral, composition may vary towards NiTe).", "Measured on NiTe2 (CdI2 type, P-3m1): density 7.65 g/cm³ (powder, pycnometric density, pycnometry).", "Measured on NiTe2 (melonite, P-3m1): density 7.73 g/cm³ (calculated from X-ray cell).", "Measured on NiTe2 (P-3m1): formation enthalpy -21 kcal/mol (298 K).", "Measured on NiTe2 (P-3m1): volume 22.94 Å³/atom (diffraction)."], "notes_on_the_results": {"notes": ["Through its 6 Te, Ni shares corners with 12 Ni (Ni–Te–Ni 117°).", "The crystal lies 63 meV per atom above another structure of this formula, a measured one (COD 1539163) in space group P-3m1. That structure has a formation energy of −0.225 eV per atom and 23.5 Å³ per atom, and is listed with 3 atoms in its primitive cell. On its own mesh of k-points, that structure's gap is zero in r²SCAN.", "The relaxed crystal is itself among the listed phases, one from the Materials Project, and the Materials Project or the COD lists a sample in its space group.", "Only some starts reach its moments, and DFT often gives such a metal moments that the real one lacks, so this one's may not be real.", "In its magnetic order, a distortion strains the crystal by up to 0.5%, which is averaged out in the structure that is given.", "It has no gap, as the valence and conduction bands overlap, by at least 0.31 eV.", "With spin–orbit coupling it has no gap, as the valence and conduction bands overlap by at least 0.23 eV. Without it there is none, as they overlap by at least 0.27 eV. The two overlaps come from different k-points, so a change in them needn't all be the coupling's."]}, "run_times": {"relaxation_and_ground_state": ["r²SCAN single point, 9 runs (12 atoms): from 11 s (54 k-points, spin-polarised) to 23 s (432 k-points) on 4 vCPUs (AMD EPYC), summing to 2.6 min.", "r²SCAN single point, 11 runs (spin-polarised): from 9 s (12 atoms, 128 k-points, light settings) to 47 s (24 atoms, 64 k-points, light settings) on 16 vCPUs (AMD EPYC), summing to 5.0 min.", "r²SCAN relaxation, 2 runs (12 atoms): 15 s (5×5×5 k-mesh, 5 steps) and 16 s (128 k-points, 3 steps) on 4 vCPUs (AMD EPYC).", "r²SCAN relaxation, 3 runs (12 atoms, 128 k-points, spin-polarised): from 12 s (5 steps) to 38 s (6 steps) on 16 vCPUs (AMD EPYC), summing to 66 s.", "r²SCAN single point with band energies, 3 runs (12 atoms, 320 k-points, spin-polarised): from 50 s (bands at 97 k-points) to 56 s (bands at 56 k-points) on 16 vCPUs (AMD EPYC), summing to 2.7 min.", "r²SCAN single point with density of states (12 atoms, 5×5×5 k-mesh, 10×10×10 k-mesh for the density of states, spin-polarised): 31 s on 16 vCPUs (AMD EPYC).", "r²SCAN+SOC single point with density of states (12 atoms, 5×5×5 k-mesh, 10×10×10 k-mesh for the density of states): 12 min on 16 vCPUs (AMD EPYC).", "r²SCAN+SOC single point with band energies (12 atoms, 5×5×5 k-mesh, bands at 24 k-points): 4.5 min on 16 vCPUs (AMD EPYC).", "Together these used 7.1 vCPU-hours."]}}